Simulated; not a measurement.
{"formula": "Zr(AsO4)F", "space_group": "C2/m", "property": "Seebeck coefficient against doping and temperature", "of": {"carriers": "electrons"}, "method": {"name": "Boltzmann equation at a constant relaxation time, on HSE06's bands with spin–orbit coupling, as our own script fitted them to its levels and r²SCAN's", "program": "The DFT code and BoltzTraP2 26.3.1", "known_error": "In our only tests with gaps over 1 eV in r²SCAN, on three oxides and TiCoSb, whose gaps reach 2.2 eV, it fell short of all 14 measured coefficients, typically by a third."}, "notes": ["BoltzTraP2 interpolated the bands from 167 k-points that symmetry leaves distinct, and misses further points near the edges by about 3 meV.", "Each mass is that of one parabolic band with as many electrons and the same conductivity or Seebeck coefficient.", "The values without an axis are for grains of all orientations side by side. In so low a symmetry the axes are the conductivity's principal ones, which are found anew at each doping and temperature.", "While one sign of carrier conducts, the coefficient depends on how the relaxation time changes with energy, and not on its length. The second set of values has scattering in proportion to the density of states, which in doped crystals missed measurements by more, nearly always falling short, and sometimes had the wrong sign.", "Doping only moves the Fermi level in the static crystal's bands, which is crude at 10²¹ per cm³. Phonon drag and polarons are left out, and whether the crystal can be so doped or so heated isn't calculated.", "The remaining notes are on the crystal's structure and ground state.", "The gap in r²SCAN is typically 20 to 30% too narrow, by our tests."], "caution": "Some of these results are doubtful; see the notes after them.", "structure": {"cell": {"a": 8.833, "b": 6.705, "c": 6.443, "beta": 107.53}, "sites": [["Zr", "4i", 0.2155, 0, 0.1188], ["As", "4i", 0.3501, 0, 0.7072], ["O", "4i", 0.231, 0, 0.4547], ["O", "4i", 0.4574, 0, 0.2646], ["O", "8j", 0.1956, 0.3145, 0.1406], ["F", "4i", 0.0247, 0, 0.8334]], "relaxed_in": "r²SCAN", "starting_structure": "a calculated one from the Alexandria database"}, "values": {"net_doping_per_cm3": [1e+18, 1e+19, 1e+20, 1e+21], "seebeck_coefficient_microvolt_per_K": {"300 K": [-680, -484, -301, -141], "600 K": [-790, -591, -394, -203], "900 K": [-834, -635, -437, -242]}, "seebeck_coefficient_with_scattering_by_density_of_states_microvolt_per_K": {"300 K": [-499, -302, -118, -14], "600 K": [-652, -454, -259, -93], "900 K": [-732, -534, -337, -155]}, "seebeck_coefficient_by_axis_microvolt_per_K": {"best conducting": {"300 K": [-683, -487, -302, -137], "600 K": [-787, -588, -391, -199], "900 K": [-829, -631, -433, -237]}, "second": {"300 K": [-666, -470, -288, -138], "600 K": [-791, -592, -396, -208], "900 K": [-838, -640, -442, -247]}, "third": {"300 K": [-694, -498, -316, -152], "600 K": [-793, -595, -397, -203], "900 K": [-836, -638, -440, -244]}}, "conductivity_over_relaxation_time_1e18_per_ohm_m_s": {"300 K": [0.014, 0.14, 1.3, 10], "600 K": [0.0086, 0.086, 0.85, 7.7], "900 K": [0.0066, 0.066, 0.66, 6.2]}, "conductivity_over_relaxation_time_by_axis_1e18_per_ohm_m_s": {"best conducting": {"300 K": [0.019, 0.19, 1.8, 14], "600 K": [0.012, 0.12, 1.1, 10], "900 K": [0.0087, 0.087, 0.87, 8.1]}, "second": {"300 K": [0.014, 0.13, 1.2, 8.8], "600 K": [0.0078, 0.078, 0.76, 6.8], "900 K": [0.006, 0.06, 0.6, 5.7]}, "third": {"300 K": [0.01, 0.1, 0.94, 7.9], "600 K": [0.0066, 0.066, 0.65, 6.0], "900 K": [0.0051, 0.051, 0.51, 4.8]}}, "fermi_level_above_the_conduction_band_bottom_eV": {"300 K": [-0.12, -0.06, 0.0, 0.08], "600 K": [-0.33, -0.22, -0.1, 0.03], "900 K": [-0.57, -0.39, -0.21, -0.02]}, "conductivity_mass_in_electron_masses": {"300 K": [2.0, 2.0, 2.1, 2.7], "600 K": [3.3, 3.3, 3.3, 3.7], "900 K": [4.3, 4.3, 4.3, 4.6]}, "seebeck_mass_in_electron_masses": {"300 K": [4.3, 4.3, 4.8, 5.6], "600 K": [5.0, 5.0, 5.0, 4.9], "900 K": [4.6, 4.6, 4.6, 4.6]}, "highest_power_factor_over_relaxation_time_1e10_W_per_m_K2_s": {"300 K": 21, "600 K": 32, "900 K": 36}, "doping_at_that_power_factor_per_cm3": {"300 K": 7e+20, "600 K": 1e+21, "900 K": 1e+21}, "seebeck_coefficient_at_that_power_factor_microvolt_per_K": {"300 K": -163, "600 K": -203, "900 K": -242}, "gap_of_these_bands_eV": 6.49}, "ground_state": {"method": "r²SCAN", "program": "dft", "energy_above_hull_meV_per_atom": 0, "magnetic_order": "none"}, "notes_on_the_results": {"notes": ["The bands are r²SCAN's, corrected by a fit to HSE06's own levels at 40 k-points. Near the edges the fit misses a point that is left out of it by about 6 meV, on average.", "The bands have a gap of 6.49 eV, against a gap of 5.19 eV in r²SCAN with spin–orbit coupling.", "Within 0.3 eV of their bottom, the conduction bands have minima at the zone-boundary point k = (1, 0, 0) (one valley), at a point near k = (0.24, 0.01, −0.38) (2 valleys, 0.05 eV higher), at a point near k = (0, 0.39, 0) (2 valleys, 0.20 eV higher), at a point near k = (0.79, 0.1, 0.1) (2 valleys, 0.21 eV higher) and further off at other points. Here k is in the reciprocal axes of the conventional cell. Valleys with a barrier of under 15 meV between them count as one.", "The highest power factor is sought among the dopings of 10¹⁷ to 10²¹ per cm³ that give the coefficient the carriers' own sign, and leave the Fermi level within 0.5 eV of the gap. At 600 and 900 K it is still rising at one of those limits."]}, "run_times": {"this_property": ["r²SCAN+SOC single point with band energies, 5 runs (14 atoms, 48 k-points): from 9 s (bands at 10 k-points) to 23 s (bands at 70 k-points) on 16 vCPUs (AMD EPYC), summing to 86 s.", "Gaussian-process model of a hybrid's correction to the bands, 3 runs: 1 to 2 s each on 4 vCPUs (AMD EPYC), summing to 5 s.", "HSE06+SOC single point with band energies, 2 runs (14 atoms, 3×3×3 k-mesh, light settings): 59 s (bands at 12 k-points) and 75 s (bands at 18 k-points) on 16 vCPUs (AMD EPYC).", "BoltzTraP2, band interpolation and Boltzmann transport (14 atoms, 15 bands, 167 irreducible k-points): 8 s on 4 vCPUs (AMD EPYC).", "BoltzTraP2, band interpolation and search for valleys (14 atoms, 15 bands, 167 irreducible k-points): 3 s on 4 vCPUs (AMD EPYC).", "Together these used 60 vCPU-minutes."]}}